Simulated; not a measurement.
{"material": "Al(001) on TaSi₂(0001) (C40 structure)", "family": "metal films on silicides and a germanide", "design": {"metal": "Al(001)", "substrate": "TaSi2(0001)"}, "interface": "Al(001) on TaSi₂(0001) (C40 structure)", "metal_structure": "fcc", "model": "A clean film on a clean face, at 0 K. It is strained to a common cell with at least six of its atoms to a layer, and never to a smaller one or a multiple of that, even where the two lattices match, so it usually meets the face at many different sites. The work of adhesion is the work to part them, or twice the metal's surface energy if that is less. The contact angle follows from it by the Young–Dupré equation.", "method": "r²SCAN+rVV10 with PAW at 450 eV, in the DFT code. The learned potential PET-MAD searched for the face's reconstruction and the film's placing, and DFT relaxed the lowest that it found, with the ceramic's lower half held and the film's outer layers rigid. There is no dipole correction. Each material's crystal and surface energy, and an insulator's band edges, were calculated once beforehand, and aren't among this design's timed runs.", "check_against_measurements": {"summary": "No measurement of wetting was found for these crystals, so the values are unchecked. On insulating oxides and halides, the same method's changes were 0.73 J/m² off, against 0.84 for predicting none.", "properties": {}}, "work_of_adhesion_J_per_m2": 2.39, "work_to_part_J_per_m2": 3.04, "work_to_part_before_sides_relax_J_per_m2": 3.25, "work_to_part_by_PET_MAD_J_per_m2": 2.54, "contact_angle_degrees": 0, "metal_surface_energy_J_per_m2": 1.2, "ceramic_surface_energy_mean_of_both_faces_J_per_m2": 2.76, "first_layer_above_highest_ceramic_atom_angstrom": 2.11, "first_layer_to_nearest_ceramic_atom": {"Al–Ta": {"least_angstrom": 2.61, "mean_angstrom": 2.88}, "Al–Si": {"least_angstrom": 2.43, "mean_angstrom": 2.65}}, "in_the_top_angstrom_of_a_cell_of_the_bare_face": "2 Si and 1 Ta", "area_angstrom2": 98.4, "film_principal_strains": [0.0347, -0.0043], "angle_as_laid_between_film_shortest_in_plane_bond_and_face_shortest_repeat_degrees": 13.9, "k_mesh": [3, 2, 1], "crystals": ["TaSi₂ is indexed in P6422, with a = 4.767 Å, c = 6.556 Å, as DFT relaxed it. It started from the Crystallography Open Database's entry 1532207, which PET-MAD relaxed first."], "structure_relaxed_by_PET_MAD": {"cell_angstrom": [[0.0, 8.256, 0.0], [-11.916, 4.128, 0.0], [0.0, 0.0, 30.304]], "elements": ["Ta", "Ta", "Ta", "Ta", "Ta", "Si", "Si", "Si", "Si", "Si", "Si", "Si", "Si", "Si", "Si", "Ta", "Ta", "Ta", "Ta", "Ta", "Si", "Si", "Si", "Si", "Si", "Si", "Si", "Si", "Si", "Si", "Ta", "Ta", "Ta", "Ta", "Ta", "Si", "Si", "Si", "Si", "Si", "Si", "Si", "Si", "Si", "Si", "Ta", "Ta", "Ta", "Ta", "Ta", "Si", "Si", "Si", "Si", "Si", "Si", "Si", "Si", "Si", "Si", "Ta", "Ta", "Ta", "Ta", "Ta", "Si", "Si", "Si", "Si", "Si", "Si", "Si", "Si", "Si", "Si", "Ta", "Ta", "Ta", "Ta", "Ta", "Si", "Si", "Si", "Si", "Si", "Si", "Si", "Si", "Si", "Si", "Al", "Al", "Al", "Al", "Al", "Al", "Al", "Al", "Al", "Al", "Al", "Al", "Al", "Al", "Al", "Al", "Al", "Al", "Al", "Al", "Al", "Al", "Al", "Al", "Al", "Al", "Al", "Al", "Al", "Al", "Al", "Al", "Al", "Al", "Al", "Al", "Al", "Al", "Al", "Al", "Al", "Al", "Al", "Al", "Al", "Al", "Al", "Al"], "positions_angstrom": [[-4.765, 4.129, 5.676], [-7.148, 8.257, 5.676], [-9.532, 4.129, 5.676], [-11.915, 8.257, 5.676], [-2.382, 8.257, 5.676], [-7.128, 5.54, 5.501], [-9.512, 9.668, 5.501], [-11.895, 5.54, 5.501], [-2.362, 5.54, 5.501], [-4.745, 9.668, 5.501], [-4.785, 6.844, 5.5], [-7.168, 2.716, 5.5], [-9.552, 6.844, 5.5], [-0.019, 6.844, 5.5], [-2.402, 2.716, 5.5], [-8.341, 6.192, 7.782], [-10.724, 10.32, 7.782], [-1.191, 2.064, 7.782], [-3.574, 6.192, 7.782], [-5.958, 2.064, 7.782], [-5.889, 7.611, 7.76], [-8.272, 3.483, 7.76], [-10.656, 7.611, 7.76], [-1.122, 7.611, 7.76], [-3.506, 3.483, 7.76], [-6.026, 4.773, 7.76], [-8.41, 8.901, 7.76], [-10.793, 4.773, 7.76], [-1.26, 4.773, 7.76], [-3.643, 8.901, 7.76], [-5.958, 6.192, 9.962], [-8.342, 10.32, 9.962], [-10.725, 6.192, 9.962], [-1.192, 6.192, 9.962], [-3.575, 2.064, 9.962], [-3.518, 4.783, 9.962], [-5.901, 8.911, 9.962], [-8.284, 4.783, 9.962], [-10.668, 8.911, 9.962], [-1.134, 0.655, 9.962], [-8.399, 7.601, 9.962], [-10.782, 11.729, 9.962], [-1.249, 3.473, 9.962], [-3.632, 7.601, 9.962], [-6.015, 3.473, 9.962], [-4.768, 4.127, 12.153], [-7.153, 8.255, 12.152], [-9.537, 4.128, 12.153], [-0.008, 4.129, 12.161], [-2.381, 8.253, 12.162], [-7.144, 5.438, 12.139], [-9.535, 9.572, 12.148], [0.001, 1.308, 12.146], [-2.379, 5.438, 12.15], [-4.758, 9.564, 12.142], [-4.766, 6.939, 12.148], [-7.157, 2.817, 12.139], [-9.544, 6.947, 12.143], [-0.005, 6.944, 12.15], [-2.387, 2.819, 12.147], [-8.338, 6.193, 14.306], [-10.732, 10.319, 14.334], [-1.194, 2.064, 14.32], [-3.571, 6.196, 14.335], [-5.966, 2.063, 14.306], [-5.89, 7.598, 14.329], [-8.285, 3.467, 14.328], [-10.669, 7.604, 14.33], [-1.13, 7.576, 14.381], [-3.512, 3.479, 14.329], [-6.018, 4.793, 14.33], [-8.413, 8.917, 14.329], [-10.791, 4.782, 14.33], [-1.257, 4.808, 14.382], [-3.634, 8.914, 14.33], [-5.907, 6.19, 16.506], [-8.395, 10.321, 16.502], [-10.667, 6.189, 16.48], [-1.195, 6.19, 16.651], [-3.635, 2.067, 16.481], [-3.534, 4.767, 16.53], [-6.063, 8.951, 16.504], [-8.245, 4.82, 16.501], [-10.776, 8.896, 16.535], [-1.197, 0.71, 16.541], [-8.238, 7.563, 16.511], [-10.768, 11.748, 16.53], [-1.181, 3.413, 16.549], [-3.527, 7.626, 16.536], [-6.056, 3.436, 16.502], [-14.958, 14.465, 19.045], [-13.123, 12.265, 18.927], [-11.14, 10.337, 18.746], [-21.244, 16.529, 18.636], [-18.946, 14.461, 18.779], [-16.914, 12.39, 18.646], [-15.101, 10.336, 18.742], [-13.125, 16.68, 18.921], [-11.287, 14.479, 19.036], [-21.22, 12.423, 18.643], [-19.202, 18.594, 18.778], [-16.919, 16.542, 18.636], [-15.138, 16.587, 20.796], [-13.119, 14.472, 20.94], [-11.101, 12.355, 20.796], [-21.057, 18.599, 20.804], [-19.078, 16.531, 20.709], [-17.098, 14.47, 20.806], [-15.137, 12.351, 20.799], [-13.118, 10.344, 20.894], [-11.1, 8.332, 20.793], [-21.034, 14.472, 20.758], [-19.074, 12.402, 20.713], [-17.118, 10.34, 20.76], [-15.105, 14.476, 22.81], [-13.119, 12.412, 22.81], [-11.133, 10.348, 22.81], [-21.063, 16.54, 22.81], [-19.077, 14.476, 22.81], [-17.091, 12.412, 22.81], [-15.105, 10.348, 22.81], [-13.119, 16.54, 22.81], [-11.133, 14.476, 22.81], [-21.063, 12.412, 22.81], [-19.077, 18.604, 22.81], [-17.091, 16.54, 22.81], [-15.105, 16.54, 24.804], [-13.119, 14.476, 24.804], [-11.133, 12.412, 24.804], [-21.063, 18.604, 24.804], [-19.077, 16.54, 24.804], [-17.091, 14.476, 24.804], [-15.105, 12.412, 24.804], [-13.119, 10.348, 24.804], [-11.133, 8.284, 24.804], [-21.063, 14.476, 24.804], [-19.077, 12.412, 24.804], [-17.091, 10.348, 24.804]]}, "structure_relaxed_by_DFT": {"cell_angstrom": [[0.0, 8.256, 0.0], [-11.916, 4.128, 0.0], [0.0, 0.0, 30.304]], "elements": ["Ta", "Ta", "Ta", "Ta", "Ta", "Si", "Si", "Si", "Si", "Si", "Si", "Si", "Si", "Si", "Si", "Ta", "Ta", "Ta", "Ta", "Ta", "Si", "Si", "Si", "Si", "Si", "Si", "Si", "Si", "Si", "Si", "Ta", "Ta", "Ta", "Ta", "Ta", "Si", "Si", "Si", "Si", "Si", "Si", "Si", "Si", "Si", "Si", "Ta", "Ta", "Ta", "Ta", "Ta", "Si", "Si", "Si", "Si", "Si", "Si", "Si", "Si", "Si", "Si", "Ta", "Ta", "Ta", "Ta", "Ta", "Si", "Si", "Si", "Si", "Si", "Si", "Si", "Si", "Si", "Si", "Ta", "Ta", "Ta", "Ta", "Ta", "Si", "Si", "Si", "Si", "Si", "Si", "Si", "Si", "Si", "Si", "Al", "Al", "Al", "Al", "Al", "Al", "Al", "Al", "Al", "Al", "Al", "Al", "Al", "Al", "Al", "Al", "Al", "Al", "Al", "Al", "Al", "Al", "Al", "Al", "Al", "Al", "Al", "Al", "Al", "Al", "Al", "Al", "Al", "Al", "Al", "Al", "Al", "Al", "Al", "Al", "Al", "Al", "Al", "Al", "Al", "Al", "Al", "Al"], "positions_angstrom": [[-4.765, 4.129, 5.676], [-7.148, 8.257, 5.676], [-9.532, 4.129, 5.676], [-11.915, 8.257, 5.676], [-2.382, 8.257, 5.676], [-7.128, 5.54, 5.501], [-9.512, 9.668, 5.501], [-11.895, 5.54, 5.501], [-2.362, 5.54, 5.501], [-4.745, 9.668, 5.501], [-4.785, 6.844, 5.5], [-7.168, 2.716, 5.5], [-9.552, 6.844, 5.5], [-0.019, 6.844, 5.5], [-2.402, 2.716, 5.5], [-8.341, 6.192, 7.782], [-10.724, 10.32, 7.782], [-1.191, 2.064, 7.782], [-3.574, 6.192, 7.782], [-5.958, 2.064, 7.782], [-5.889, 7.611, 7.76], [-8.272, 3.483, 7.76], [-10.656, 7.611, 7.76], [-1.122, 7.611, 7.76], [-3.506, 3.483, 7.76], [-6.026, 4.773, 7.76], [-8.41, 8.901, 7.76], [-10.793, 4.773, 7.76], [-1.26, 4.773, 7.76], [-3.643, 8.901, 7.76], [-5.958, 6.192, 9.962], [-8.342, 10.32, 9.962], [-10.725, 6.192, 9.962], [-1.192, 6.192, 9.962], [-3.575, 2.064, 9.962], [-3.518, 4.783, 9.962], [-5.901, 8.911, 9.962], [-8.284, 4.783, 9.962], [-10.668, 8.911, 9.962], [-1.134, 0.655, 9.962], [-8.399, 7.601, 9.962], [-10.782, 11.729, 9.962], [-1.249, 3.473, 9.962], [-3.632, 7.601, 9.962], [-6.015, 3.473, 9.962], [-4.766, 4.13, 12.148], [-7.149, 8.256, 12.142], [-9.532, 4.126, 12.147], [-0.005, 4.133, 12.15], [-2.376, 8.25, 12.15], [-7.142, 5.437, 12.147], [-9.533, 9.568, 12.153], [-0.003, 1.308, 12.15], [-2.372, 5.44, 12.167], [-4.764, 9.561, 12.144], [-4.764, 6.943, 12.153], [-7.156, 2.818, 12.147], [-9.534, 6.949, 12.143], [-0.01, 6.943, 12.166], [-2.379, 2.819, 12.15], [-8.336, 6.192, 14.317], [-10.717, 10.32, 14.341], [-1.19, 2.064, 14.339], [-3.58, 6.188, 14.343], [-5.96, 2.063, 14.317], [-5.88, 7.599, 14.34], [-8.281, 3.46, 14.339], [-10.649, 7.594, 14.314], [-1.126, 7.594, 14.392], [-3.502, 3.46, 14.319], [-6.017, 4.794, 14.341], [-8.417, 8.911, 14.338], [-10.795, 4.793, 14.318], [-1.255, 4.785, 14.394], [-3.649, 8.915, 14.314], [-5.86, 6.191, 16.512], [-8.436, 10.318, 16.507], [-10.644, 6.191, 16.451], [-1.191, 6.191, 16.616], [-3.651, 2.056, 16.452], [-3.506, 4.722, 16.534], [-6.109, 8.956, 16.534], [-8.213, 4.825, 16.529], [-10.818, 8.85, 16.535], [-1.198, 0.74, 16.618], [-8.194, 7.555, 16.536], [-10.796, 11.778, 16.532], [-1.178, 3.379, 16.633], [-3.475, 7.656, 16.536], [-6.082, 3.426, 16.531], [-14.843, 14.484, 18.96], [-13.118, 12.147, 18.912], [-11.047, 10.334, 18.656], [-21.274, 16.59, 18.583], [-18.946, 14.47, 18.777], [-16.864, 12.46, 18.576], [-15.19, 10.333, 18.654], [-13.126, 16.811, 18.906], [-11.4, 14.475, 18.948], [-21.258, 12.351, 18.58], [-19.205, 18.585, 18.774], [-16.896, 16.479, 18.596], [-15.131, 16.592, 20.762], [-13.116, 14.472, 20.939], [-11.106, 12.358, 20.76], [-21.098, 18.602, 20.76], [-19.08, 16.536, 20.724], [-17.056, 14.473, 20.763], [-15.128, 12.36, 20.766], [-13.117, 10.345, 20.887], [-11.109, 8.33, 20.761], [-21.039, 14.472, 20.702], [-19.074, 12.408, 20.725], [-17.118, 10.344, 20.703], [-15.104, 14.472, 22.751], [-13.118, 12.408, 22.751], [-11.132, 10.344, 22.751], [-21.063, 16.536, 22.751], [-19.076, 14.472, 22.751], [-17.09, 12.408, 22.751], [-15.104, 10.344, 22.751], [-13.118, 16.536, 22.751], [-11.132, 14.472, 22.751], [-21.063, 12.408, 22.751], [-19.076, 18.6, 22.751], [-17.09, 16.536, 22.751], [-15.104, 16.536, 24.745], [-13.118, 14.472, 24.745], [-11.132, 12.408, 24.745], [-21.063, 18.6, 24.745], [-19.076, 16.536, 24.745], [-17.09, 14.472, 24.745], [-15.104, 12.408, 24.745], [-13.118, 10.344, 24.745], [-11.132, 8.28, 24.745], [-21.063, 14.472, 24.745], [-19.076, 12.408, 24.745], [-17.09, 10.344, 24.745]]}, "work_of_adhesion_is_capped": "The calculated work to part is larger than the metal's own work of cohesion, so the work of adhesion is the latter. The work to part is the interface's, and a margin of under about 0.1 J/m² doesn't settle which would break first.", "run_times": ["search of a film's placings with PET-MAD (138 atoms): 112 s on 16 vCPUs (AMD EPYC).", "r²SCAN+rVV10 relaxation of a slab, 5 runs (48 to 138 atoms): 15 to 206 s each on 16 vCPUs (AMD EPYC, Intel Xeon)."]}